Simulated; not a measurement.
{"formula": "Y4Mg3Ga", "space_group": "P4/mmm", "property": "magnetic moments under pressure", "method": {"name": "r²SCAN, from cells of slightly less and more volume with the shape and atoms relaxed, at 0 K", "program": "dft", "known_error": "In our tests of r²SCAN on three strongly magnetic metals, the net moment's fall with pressure was within 12% of the measured one in two of them, but three times too small in YFe₂, and in 29 crystals whose d ln m/d ln V was 1 or more, another meta-GGA found no magnetic order in half, and typically differed by a factor of two in the rest."}, "caution": "The crystal's structure or ground state is in some doubt; see the notes after the results.", "structure": {"cell": {"a": 3.712, "c": 15.275}, "sites": [["Y", "2g", 0, 0, 0.1314], ["Y", "2g", 0, 0, 0.3887], ["Mg", "1c", 0.5, 0.5, 0], ["Mg", "2h", 0.5, 0.5, 0.2576], ["Ga", "1d", 0.5, 0.5, 0.5]], "relaxed_in": "r²SCAN", "starting_structure": "a calculated one from the Alexandria database"}, "values": {"log_moment_slope_with_log_volume": -0.84, "hydrostatic_bulk_modulus_GPa": 49.1}, "ground_state": {"method": "r²SCAN", "program": "dft", "energy_above_hull_meV_per_atom": 30, "magnetic_order": "ferromagnetic", "kind_of_order_is_decided_in_this_method": false}, "notes_on_the_results": {"notes": ["With 2% less and more volume (steps of 0.02 in ln V), and the shape and atoms relaxed, in the same magnetic order, the pressure changes by +1.02 and −0.95 GPa, which is a bulk modulus of 49.1 GPa. Each 1% of volume changes a by 0.31% and c by 0.37%.", "The integral of the spin density's size, which is 0.12 μB per atom, changes by +1.70% when squeezed and by −1.65% when stretched, so d ln m/d ln V is −0.84. The net moment changes by +0.024 and −0.023 μB per formula unit.", "The remaining notes are on the crystal's structure and ground state.", "The magnetic order is undecided, since a rougher run with opposed spins, which are slight within the atomic spheres, ended near or below parallel spins and wasn't followed up. DFT often gives a metal weak moments that the real one lacks, so this one's may not be real."]}, "run_times": {"this_property": ["r²SCAN relaxation in a fixed cell, 5 runs (8 atoms, 400 k-points, spin-polarised): from 13 s (1 step) to 32 s (3 steps) on 16 vCPUs (AMD EPYC), summing to 1.8 min."]}}